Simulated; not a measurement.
{"formula": "Ti4Zn3Ga", "space_group": "Pmmm", "property": "magnetic moments under pressure", "method": {"name": "r²SCAN, from cells of slightly less and more volume with the shape and atoms relaxed, at 0 K", "program": "dft", "known_error": "In our tests of r²SCAN on three strongly magnetic metals, the net moment's fall with pressure was within 12% of the measured one in two of them, but three times too small in YFe₂, and in 29 crystals whose d ln m/d ln V was 1 or more, another meta-GGA found no magnetic order in half, and typically differed by a factor of two in the rest."}, "notes": ["The remaining notes are on the crystal's structure and ground state.", "r²SCAN can give a metal moments that are too large, or that the real one lacks, and can choose the wrong order."], "structure": {"cell": {"a": 3.901, "b": 3.979, "c": 7.958}, "sites": [["Ti", "1a", 0, 0, 0], ["Ti", "1c", 0, 0, 0.5], ["Ti", "2r", 0, 0.5, 0.2497], ["Zn", "1f", 0.5, 0.5, 0], ["Zn", "2s", 0.5, 0, 0.2473], ["Ga", "1h", 0.5, 0.5, 0.5]], "relaxed_in": "r²SCAN", "starting_structure": "a calculated one from the Alexandria database"}, "values": {"log_moment_slope_with_log_volume": 0.86, "hydrostatic_bulk_modulus_GPa": 117}, "ground_state": {"method": "r²SCAN", "program": "dft", "energy_above_hull_meV_per_atom": 8, "magnetic_order": "antiferromagnetic"}, "notes_on_the_results": {"notes": ["With 2% less and more volume (steps of 0.02 in ln V), and the shape and atoms relaxed, in the same magnetic order, the pressure changes by +2.43 and −2.24 GPa, which is a bulk modulus of 117 GPa. Each 1% of volume changes a by 0.33%, b by 0.34% and c by 0.33%.", "The integral of the spin density's size, which is 0.51 μB per atom, changes by −1.71% when squeezed and by +1.73% when stretched, so d ln m/d ln V is 0.86."]}, "run_times": {"this_property": ["r²SCAN relaxation in a fixed cell, 6 runs (16 atoms, 400 k-points, spin-polarised): from 21 s (1 step) to 37 s (3 steps) on 16 vCPUs (AMD EPYC), summing to 3.2 min."]}}